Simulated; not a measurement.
{"formula": "KTaO3", "space_group": "Pm-3m", "property": "the optical frequencies, with the atoms that move in each", "method": {"name": "lattice dynamics at Γ, starting from the crystal as relaxed in r²SCANh", "program": "our DFT code", "run_in": "r²SCANh", "as_run": ["Our DFT code calculated the vibrations at Γ by perturbation theory in r²SCANh, for the relaxed crystal."], "in_general": "The harmonic frequencies at the zone centre of the primitive cell are calculated in the ground state's own method and magnetic order, for a metal or an insulator. They leave out the longitudinal shift, anharmonicity and the rest of the zone, so they can't show that a crystal is stable. Against 15 or more crystals' measurements, r²SCAN's and HSE06's highest frequency was typically 2 or 3% off, more if soft. Our DFT code gives the force constants, or VASP the forces on displaced atoms, from which our own scripts take them. The scripts impose the crystal's symmetry and the acoustic sum rule, and find the modes."}, "notes": ["Our DFT code calculated the vibrations at Γ by perturbation theory in r²SCANh, for the relaxed crystal."], "caution": "Some of these results are doubtful; see the notes after them.", "structure": {"cell": {"a": 3.981}, "sites": [["K", "1a", 0, 0, 0], ["Ta", "1b", 0.5, 0.5, 0.5], ["O", "3c", 0, 0.5, 0.5]], "relaxed_in": "r²SCANh", "starting_structure": "a measured one from the Crystallography Open Database"}, "values": {"lowest_optical_vibration_at_Γ_in_cm⁻¹": -38, "highest_vibration_at_Γ_without_the_longitudinal_shift_in_cm⁻¹": 536}, "notes_on_the_results": {"notes": ["Optical vibrations at Γ in cm⁻¹, each with the element that has the largest share of its kinetic energy: 38i (×3, 70% O), 194 (×3, 82% K), 275 (×3, 100% O), 536 (×3, 100% O). In a polar crystal these are the transverse frequencies.", "The lowest frequency is too near zero to tell whether the crystal would distort, since for such a vibration a real one under 46 cm⁻¹ can't be told from an imaginary one.", "With an imaginary vibration, no element's frequency in step with its copies is given, nor the root mean square of all."], "on_the_method": {"caveats": ["The lowest frequency is too near zero to tell whether the crystal would distort, since for such a vibration a real one under 46 cm⁻¹ can't be told from an imaginary one."]}}, "run_times": {"this_calculation": ["Our DFT code, r²SCANh DFPT Γ-point phonons with their ground state (5 atoms, 128 k-points): 61 s on 16 vCPUs (AMD EPYC)."]}}